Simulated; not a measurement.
{"formula": "Na8GeAs4", "space_group": "Fd-3m", "property": "point defect", "of": {"defect": "Mg on Na's site", "site": ["Na", "16c", 0, 0, 0]}, "method": {"name": "r²SCAN supercell at one k-point, searched from several starting structures in PBEsol, corrected for its size, and set against HSE06's band edges", "program": "VASP 6.6.1, with our DFT code for the band edges and the permittivity, and pydefect 0.10.1 for the correction"}, "notes": ["Only the nearest neighbours are listed, so longer bonds may be left out."], "caution": "Some of these results are doubtful; see the notes after them.", "values": {"host_band_gap_eV": 0.71, "stable_charges": [1, 0], "transition_levels": [{"charges": "+1/0", "above_valence_band_eV": 0.69, "below_conduction_band_eV": 0.02, "kind": "shallow donor"}], "formation_energy_with_fermi_level_at_valence_band_top_eV": {"+1": 0.12, "0": 0.81}, "formation_energy_with_fermi_level_in_mid_gap_eV": 0.47, "growth_for_these_energies": {"favours_the_defect": "most", "chemical_potentials_from_elements_at_0_K_eV": {"Mg": -1.03, "Na": -0.43}, "in_equilibrium_with": ["elemental Ge", "solid NaMgAs from the Materials Project"]}}, "structure": {"origin_choice": 2, "cell": {"a": 13.732}, "sites": [["Na", "16c", 0, 0, 0], ["Na", "48f", 0.3986, 0.125, 0.125], ["Ge", "8a", 0.125, 0.125, 0.125], ["As", "32e", 0.2304, 0.2304, 0.2304]], "relaxed_in": "r²SCAN", "starting_structure": "a guess, made by putting other elements into another crystal's structure, and relaxing or resizing it with learned potentials"}, "ground_state": {"method": "r²SCAN", "program": "our DFT code", "energy_above_hull_meV_per_atom": 0, "magnetic_order": "none"}, "notes_on_the_results": {"notes": ["Charges from +1 to −1 were calculated, in a supercell of 52 atoms whose images lie 9.7 Å apart. There, at one mean-value k-point, away from Γ, VASP relaxed eleven defect structures with PBEsol, and then, with r²SCAN, the best at each charge that the defect held. A relaxation stops, often at its first step in the second functional, once it is predicted to gain under 4 meV more in the first or 8 meV in the second, and that gain is counted. One that runs out of steps may have up to 50 meV left. The size correction (after Kumagai and Oba) uses a static permittivity of 10.3, from our DFT code's perturbation theory with r²SCAN. That functional gives this crystal a direct gap of only 0.44 eV, so the permittivity is a rough one, from a coarse k-mesh that avoids the points of high symmetry. Of two sites it is on the one that is lowest at a charge of +1, by 0.10 eV in PBEsol. Its other charges were started only there, and on another site its levels may differ.", "Aligned by the mean electrostatic potential, HSE06's valence-band top lies 0.22 eV below r²SCAN's, and its conduction-band bottom 0.08 eV above r²SCAN's, whose gap is 0.40 eV with the supercell's settings. Unless it is said below, a deep level stays put while those edges move, so its depth changes by that edge's shift.", "The level (+1/0) is shallow: no deeper state of its electron was found by a search that began in PBEsol, and a hydrogen-like model with a calculated band mass of 0.16 free-electron masses binds it by roughly 0.021 eV.", "At a charge of +1, it has 2 Ge at 2.99 Å, 6 As at 3.03 to 3.12 Å and 6 Na at 3.21 Å, where Na had 2 Ge at 2.97 Å, 6 Na at 3.17 Å and 6 As at 3.19 Å.", "At a charge of −1 the extra electrons spread widely from each of the search's usual starting structures that settled in PBEsol, whose conduction band lies too low. So four distorted starting structures were relaxed again at a k-point where that band lies 0.38 eV higher. None gave a settled structure with those electrons localised in the gap. A DX centre isn't ruled out.", "With the Fermi level at the valence-band top, the formation energy is 3.05 eV at a charge of −1. By these runs that charge is never stable, and in a larger cell the defect may not keep it.", "The remaining notes are on the crystal's structure and ground state.", "In r²SCAN, a gap as narrow as this crystal's is often half the real one, or less."], "on_the_method": {"known_error": "Twenty donors' levels were 0.15 eV from measured ones on average, but the seven deeper than 0.1 eV were 0.4 off and the worst 1.4; formation energies were 0.5 eV off for Schottky and Frenkel pairs, nearly all in halides, and a like calculation of neutral oxygen vacancies was 0.8 eV off."}}, "run_times": {"this_property": ["Our DFT code, r²SCAN single point (26 atoms, 16 k-points): 12 s on 4 vCPUs (Intel Xeon).", "Our DFT code, HSE06 single point with band energies (26 atoms, 3×3×3 k-mesh, bands at 1 k-point): 44 s on 32 vCPUs (AMD EPYC).", "Our DFT code, r²SCAN single point with band energies (26 atoms, 3×3×3 k-mesh, bands at 4 k-points): 25 s on 4 vCPUs (Intel Xeon).", "Our DFT code, r²SCAN DFPT permittivity and Born charges with their ground state (26 atoms, 16 k-points): 5.1 min on 16 vCPUs (AMD EPYC).", "Our DFT code, r²SCAN DFPT Γ-point phonons with their ground state (26 atoms, 16 k-points): 27 min on 16 vCPUs (Intel Xeon).", "pydefect, finite-size charge corrections, 11 runs: 2 to 3 s each on 4 vCPUs (AMD EPYC), summing to 26 s.", "Its runs, timed or not, include those on the perfect crystal, and any on an element, but not those behind its hull of competing phases."]}}